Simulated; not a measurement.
{"formula": "RbZnPuTe3", "space_group": "Cmcm", "property": "band gap", "method": {"name": "HSE06, without phonons or spin–orbit coupling", "program": "dft", "known_error": "We have no test on such magnets, and in our tests on four magnetic dioxides of actinides HSE06 missed the measured gap by 0.3 eV on average."}, "notes": ["The least direct gap is taken within one spin.", "Spin–orbit coupling, which is left out, splits a partly filled f shell, and may change this gap markedly.", "Coordinates of k are in the reciprocal axes of the conventional cell.", "The remaining notes are on the crystal's structure and ground state.", "A partly filled 5f shell has several states in r²SCAN, and a calculation can end in one that is up to 0.1 eV per atom above the lowest, with another gap and another ranking of the magnetic orders.", "r²SCAN+rVV10 can choose the wrong magnetic order, or give one to a crystal that really has none."], "caution": "The crystal's structure or ground state is in some doubt; see the notes after the results.", "values": {"band_gap_eV": 1.64, "gap_type": "indirect", "valence_top_at": "Γ", "conduction_bottom_at": "zone-boundary point k = (0.5, 0.5, 0)", "least_direct_gap_eV": 1.81, "least_direct_gap_at": "Γ", "band_gap_with_spin_orbit_eV": null}, "structure": {"cell": {"a": 4.44, "b": 15.887, "c": 11.847}, "sites": [["Rb", "4c", 0, 0.2541, 0.25], ["Zn", "4c", 0, 0.54, 0.25], ["Pu", "4a", 0, 0, 0], ["Te", "4c", 0, 0.9361, 0.25], ["Te", "8f", 0, 0.3692, 0.564]], "relaxed_in": "r²SCAN+rVV10", "starting_structure": "a calculated one from the Alexandria database"}, "ground_state": {"method": "r²SCAN+rVV10", "program": "dft", "energy_above_hull_meV_per_atom": 0, "band_gap_eV": 0.44, "band_gap_with_spin_orbit_eV": 0.4, "magnetic_order": "ferromagnetic", "kind_of_order_is_decided_in_this_method": false}, "notes_on_the_results": {"notes": ["Both edges belong to the majority spin.", "HSE06 with spin–orbit coupling isn't set up here for magnets. The change that the coupling makes in r²SCAN+rVV10 would leave a gap of 1.60 eV, but what it does to this partly filled shell there needn't hold in HSE06.", "The remaining notes are on the crystal's structure and ground state.", "The ground state's moments on plutonium are the spins alone, without the orbital moments that spin–orbit coupling brings. The real moments on plutonium, and their order, may be quite different, or they may vanish.", "The magnetic order is undecided, since the lowest states are too close to rank with confidence.", "The gap depends on the order: in r²SCAN+rVV10 and on the same k-points, another state, with opposed spins and no net moment, has a gap that is 0.07 eV wider."]}, "run_times": {"this_property": ["HSE06 single point with band energies, 2 runs (12 atoms, 24 k-points, bands at 7 k-points, spin-polarised): 14 to 23 min each on 16 vCPUs (Intel Xeon).", "PBEsol+U single point, 2 runs (12 atoms, 10 k-points, spin-polarised): 31 to 84 s each on 4 vCPUs (Intel Xeon).", "PBEsol+U search for the lowest filling of the orbitals (12 atoms, 10 k-points, spin-polarised, light settings): 2.7 min on 4 vCPUs (Intel Xeon).", "Together these used 10 vCPU-hours."]}}